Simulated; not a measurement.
{"formula": "CaCu2SiS4", "space_group": "I-42m", "property": "piezoelectric response", "method": {"name": "r²SCAN, from the Berry phases and stresses of strained cells, the Born charges and the vibrations at Γ, at 0 K", "program": "dft", "known_error": "In our tests of r²SCAN on three crystals like wurtzite, d₃₃ was 2 to 20% from the measured one, and a soft crystal's coefficients, or those whose electrons' and atoms' parts largely cancel, can be much further off."}, "notes": ["The coefficients are the independent ones of one domain, in Voigt's notation, with x along a and y in the plane of a and b. e is for a held strain, and d for a free crystal. Both change sign in the inverted crystal.", "The remaining notes are on the crystal's structure and ground state.", "r²SCAN puts Cu's and Ag's filled d levels too high, so such a compound's gap is typically 0.6 to 1.1 eV too narrow, and can close."], "structure": {"cell": {"a": 5.876, "c": 9.074}, "sites": [["Ca", "2a", 0, 0, 0], ["Cu", "4d", 0, 0.5, 0.25], ["Si", "2b", 0, 0, 0.5], ["S", "8i", 0.2064, 0.2064, 0.3614]], "relaxed_in": "r²SCAN", "starting_structure": "a calculated one from the Alexandria database"}, "values": {"largest_longitudinal_e_C_per_m2": 0.71, "largest_longitudinal_d_pC_per_N": 25.5, "largest_shear_d_pC_per_N": 111, "size_of_hydrostatic_d_pC_per_N": 0.0, "largest_longitudinal_g_mV_m_per_N": 207, "largest_thickness_coupling_k2_percent": 5.4, "largest_shear_thickness_coupling_k2_percent": 25.7, "largest_clamped_film_e31f_C_per_m2": 1.41, "largest_harvesting_figure_GPa": 19.0, "e_C_per_m2": {"e14": -0.32, "e36": -1.2}, "d_pC_per_N": {"d14": -10.9, "d36": -111}, "elastic_constants_GPa": {"C11": 113, "C12": 72.3, "C13": 62.1, "C33": 58.4, "C44": 29.6, "C66": 10.8}}, "ground_state": {"method": "r²SCAN", "program": "dft", "energy_above_hull_meV_per_atom": 42, "magnetic_order": "none"}, "notes_on_the_results": {"notes": ["The longitudinal e is largest in size along (x, y, z) = (0.58, 0.58, 0.58), at −0.71 C/m². Of that, +0.55 comes from the electrons with the atoms held, and −1.26 from the atoms' shifts.", "A plate's most nearly longitudinal thickness vibration has a coupling k² of up to 5.4%, with the plate's normal along (x, y, z) = (0.56, 0.56, 0.62). Along it, the static permittivity with the cell held is 10.0, and the stiffness against stretching is 105 GPa. A shear thickness vibration's k² is up to 25.7%, with the normal along (x, y, z) = (0.80, 0.00, 0.59). Its motion is along (x, y, z) = (0.00, 1.00, 0.00), with an e of 0.73 C/m² in size and a stiffness at zero field of 17.5 GPa. The static permittivity along that normal is 9.9.", "In a film that its substrate holds in the plane, the transverse coefficient e₃₁,f, which is the charge on its faces for a stretch in the plane, is up to 1.41 C/m² in size, with the film's normal along (x, y, z) = (0.52, 0.52, 0.68). With that normal, e₃₁,f is +1.41 C/m² for a stretch along (x, y, z) = (0.71, −0.71, 0.00), against +0.48 for one across that. Of the +1.41, −0.70 comes from the electrons with the atoms held, and +2.11 from the atoms' shifts. The harvesting figure e₃₁,f²/ε is up to 19.0 GPa, with the normal along (x, y, z) = (0.54, 0.54, 0.64), where e₃₁,f is 1.39 C/m² in size and the film's relative permittivity is 11.5.", "In size, the largest longitudinal d is 25.5 pC/N, along (x, y, z) = (0.58, 0.58, 0.58). The largest voltage coefficient g of a plate with electrodes on its faces, which is d over the free crystal's permittivity, both along its normal, is 207 mV m/N, along (x, y, z) = (0.63, 0.63, 0.44). The largest shear coefficient of any cut is 111 pC/N in size, with the field along c, and the shear in the plane normal to the field. The crystal isn't polar, so an equal pressure on all sides gives no polarisation."]}, "run_times": {"this_property": ["r²SCAN DFPT Γ-point phonons, permittivity and Born charges with their ground state (8 atoms, 5×5×5 k-mesh, further k-points of its own for the field's response): 14 s on 16 vCPUs (AMD EPYC).", "r²SCAN single point with Berry-phase polarisation, 5 runs (8 atoms, 5×5×5 k-mesh): 10 to 17 s each on 4 vCPUs (Intel Xeon), summing to 68 s.", "Together these used 8.3 vCPU-minutes."]}}